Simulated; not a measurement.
{"fragment": "AlFI3", "formula": "AlFI3", "face": "Al₃Ta(110)", "about": "Part of a network of reactions for the thermal atomic layer deposition of Al3Ta on itself. The slab was cut from the crystal at rev-vdW-DF2's lattice (a = 3.846, c = 8.550 Å), and is 8.1 Å thick, with its lowest 57% of atoms held and Al outermost. In rev-vdW-DF2 it had the lowest surface energy of 23 endings of 9 low-index faces that aren't polar, each in its smallest cell, at chemical potentials midway between those of the film's equilibria with its two neighbouring solids. In rev-vdW-DF2's tests of this slab with Cl, CO and an adatom, a finer k-mesh than the energies' moved an energy of adsorption by up to 0.01 eV (0.7%), a wider cell (where the site was the same) by 0.01 eV (0.6%), and more held layers by 0.04 eV (2.3%), where the percentages are of those energies' mean size.", "method": "Plane-wave PAW DFT. rev-vdW-DF2 made the structures and vibrations, from starts that learned potentials proposed, and r²SCAN+rVV10, optB88-vdW and RPBE are single points on those structures. optB88-vdW is close kin to rev-vdW-DF2, so their agreement shows little, and RPBE has no dispersion, so it binds large fragments too weakly. A star marks what is adsorbed. Each fragment is alone in its cell on a clean face, where a film that grows is crowded and rough. Energies are electronic, with no zero-point energy unless they say so. The slab is Al66Ta18, with its lowest 48 atoms held, in a cell of 1.40 nm² by 27.5 Å, with a dipole correction. Its k-mesh is 2×2 shifted for structures and 3×3 for energies, which are extrapolated from a Gaussian smearing of 0.2 eV. Each energy had a search for lower electronic states. rev-vdW-DF2's also tested for a magnet, and the other methods have spin only where it found one. Free molecules and solids were relaxed in rev-vdW-DF2 too, in cells and meshes of their own, and each method has one cutoff for them and the slab. Atoms count as bonded within 1.22 times the sum of their covalent radii plus 0.1 Å, and hollows of different stacking aren't told apart. Wavenumbers are with the slab held still, so by the reduced mass the stretch of a bond to one of its atoms is too low, by up to about half where that atom is much the lighter.", "search": "The learned potential PET-MAD relaxed 112 starts, which were made by docking it at random sites. It then tried 96 changes to the lowest. Another learned potential relaxed 144 more starts. DFT relaxed 3 of the proposed structures.", "known_errors": ["Against 9 binding energies of H, O and small molecules on Ru, Rh and Ir, derived from measurements, the mean absolute error was 0.33 eV (29% of the mean size) in rev-vdW-DF2, 0.49 (43%) in r²SCAN+rVV10, 0.33 (29%) in optB88-vdW and 0.29 (25%) in RPBE. In rev-vdW-DF2, all of them were too strong. RPBE's error is mostly that of NH₃ and two alkanes, which it binds too weakly or not at all. In rev-vdW-DF2, 7 differences between them of over 0.2 eV (0.61 on average) were 25% off, and 100% had the right sign. So rev-vdW-DF2 missed our pass mark (0.2 eV and 25%, with differences under 50% off and 85% right in sign). Trends between faces are barely tested. No measured case had a halogen, a precursor or a large ligand, or was on Mo or a compound.", "In all 26 whole reactions that were checked against tabulated enthalpies (of metal halides, carbonyls and RuO₄), all four methods put the way from the gaseous precursor to the film too far uphill, by a mean 1.6 to 1.9 eV a molecule (47% to 57% of the mean size). Their spread doesn't show this error, and how it's shared among the steps is unknown.", "A random 75 early fragments were searched again, about three times as hard and from another seed. In rev-vdW-DF2 that found a state over 0.1 eV lower (3% of a mean formation energy) in 6 of them, by at most 0.8 eV. The larger ones among them had had about 50 to 65 starts on PET-MAD, where later ones have 112."], "first_starts_that_became_something_else_on_PET-MAD": {"AlFI2* + I*": 64, "AlFI* + 2 I*": 6, "AlI3* + F*": 1}, "formation_energy_eV": {"reaction": "Al(solid) + HF(g) + 3 HI(g) → AlFI3* + 2 H2(g)", "rev-vdW-DF2": -6.66, "r²SCAN+rVV10": -6.87, "optB88-vdW": -6.95, "RPBE": -5.18, "range": "1.77 eV, 28% of their mean size (0.29 eV without RPBE)", "signs": "agree"}, "in_rev-vdW-DF2": {"bonded": "Al to 4 Al and 1 Ta; I to 2 Al (×2)", "bonds_to_the_slab_Å": {"Al1–Ta(s)": [2.72], "Al1–Al(s)": [2.94, 2.94, 3.08, 3.08], "I3–Al(s)": [2.82, 2.91], "I5–Al(s)": [2.82, 2.91]}, "own_bonds_Å": {"Al1–F2": 1.69, "Al1–I3": 3.23, "Al1–I4": 2.64, "Al1–I5": 3.23}, "bader_charge_e": -1.51, "bader_charges_e": {"Al1": 1.4, "F2": -0.9, "I3": -0.67, "I4": -0.68, "I5": -0.67}, "work_function_eV": {"clean": 4.01, "with_it": 4.82}, "d_band_centre_of_the_bonded_atoms_when_clean_eV": 0.47, "largest_move_of_a_slab_atom_Å": 0.14, "wavenumbers_cm-1": "19 31 32 49 59 63 64 94 99 123 156 163 174 283 737", "poses_and_their_eV_above_it_on_the_structures_mesh": [["Al to 4 Al and 1 Ta; I to 2 Al (×2)", 0.0], ["F to 1 Al; I to 1 Al (×2)", 0.19]], "structure_Å": "Al1 0.00 0.00 1.56; F2 -1.34 0.00 2.58; I3 -0.22 -3.11 2.42; I4 2.29 0.00 2.88; I5 -0.22 3.11 2.42; Ta(s) -0.13 0.00 -1.17; Al(s) -1.55 2.22 0.10; Al(s) 1.25 -2.22 0.08; Al(s) 1.25 2.22 0.07; Al(s) -1.55 -2.22 0.09"}, "doubts": ["Some of these results are doubtful; see the notes after them."], "notes_on_the_results": {"doubts": ["In DFT 1 of its 3 starts didn't stay whole, and the lowest of those became AlFI2* + I*, so this minimum may be a high and short-lived one, whose energy is no guide to how strongly the face binds it."]}, "run_times": ["a search for a fragment's poses with the learned potential PET-MAD (89 atoms): 557 s on 16 vCPUs (AMD EPYC).", "relaxations with a learned potential, and not DFT (89 atoms): 22 s on one shared H100.", "rev-vdW-DF2 relaxation of a slab, 4 runs (84 to 89 atoms): 35 to 85 s each on 16 vCPUs (AMD EPYC).", "rev-vdW-DF2 single point on a slab, with a search for lower electronic states, 3 runs (84 to 89 atoms): 17 to 1,100 s each on 16 vCPUs (AMD EPYC, Intel Xeon).", "r²SCAN+rVV10 single point on a slab, with a search for lower electronic states, 2 runs (84 to 89 atoms): 101 to 131 s each on 16 vCPUs (AMD EPYC).", "optB88-vdW single point on a slab, with a search for lower electronic states, 2 runs (84 to 89 atoms): 38 to 69 s each on 16 vCPUs (AMD EPYC).", "RPBE single point on a slab, with a search for lower electronic states, 2 runs (84 to 89 atoms): 43 to 65 s each on 16 vCPUs (AMD EPYC).", "rev-vdW-DF2 force constants of an adsorbate by finite differences in the DFT code (89 atoms): 700 s on 16 vCPUs (AMD EPYC)."]}